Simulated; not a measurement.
{"formula": "Cu2AlSe2S", "space_group": "Cc", "property": "Bader charges", "method": {"name": "r²SCAN, with Bader's analysis of the density", "program": "our DFT code", "known_error": "In our tests on over 100 crystals, our DFT code's and VASP's mean charges of an element differed by 0.01 e in the median, and by about 0.3 e at most, in perchlorates, where our DFT code's match a calculation with all the electrons."}, "notes": ["Sites are numbered by element in the order of the structure's list, and are given only where an element's atoms differ by 0.05 e or more.", "A Bader charge is not an oxidation state: in a salt it's usually smaller, and in an alloy it also counts how the atoms share the space.", "Our own script averages the atoms' charges, and gives any maximum of the density on a bond between two like atoms of a non-metal or metalloid to those atoms.", "Electrons between the atoms, as in an electride, count as an atom's unless the density has a maximum there."], "structure": {"cell": {"a": 6.703, "b": 11.546, "c": 6.661, "beta": 110.46}, "sites": [["Cu", "4a", 0, 0.0747, 0], ["Cu", "4a", 0.0199, 0.2401, 0.5213], ["Al", "4a", 0.0379, 0.4143, 0.026], ["Se", "4a", 0.3925, 0.0833, 0.139], ["Se", "4a", 0.3975, 0.2539, 0.6406], ["S", "4a", 0.3954, 0.4174, 0.1402]], "relaxed_in": "r²SCAN", "starting_structure": "a calculated one from the Open Quantum Materials Database"}, "values": {"mean_charges_e": {"Cu": 0.53, "Al": 2.24, "Se": -1.09, "S": -1.12}, "charges_of_unlike_sites_e": {"Se1": -1.26, "Se2": -0.93}, "mean_basin_volumes_Å3": {"Cu": 14.1, "Al": 6.1, "Se": 30.4, "S": 25.6}}, "ground_state": {"method": "r²SCAN", "program": "our DFT code", "energy_above_hull_meV_per_atom": 16, "magnetic_order": "none"}, "run_times": {"this_property": ["Our DFT code, r²SCAN single point with Bader charges (12 atoms, 448 k-points): 39 s on 16 vCPUs (AMD EPYC)."]}}